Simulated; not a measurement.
{"formula": "NbMo", "space_group": "Imma", "property": "plasma frequency and Fermi velocity", "method": {"name": "r²SCAN", "program": "The DFT code and BoltzTraP2 26.3.1", "known_error": "In our tests on 28 metals, its plasma frequencies missed the measured ones by 13% in the median and were mostly too high, most of all in the magnets Fe and FeSn, at 1.7 and 2.6 times the measured."}, "notes": ["BoltzTraP2 interpolated the bands from 3306 irreducible k-points. The sums over the Fermi surface are at 300 K, without spin–orbit coupling. The plasma frequency is Drude's, unscreened. All electrons are taken to have one mean free path λ, which isn't calculated. Correlations that make electrons heavier are left out."], "values": {"plasma_frequency_eV": 7.23, "rms_fermi_velocity_1e5_m_per_s": 7.8, "resistivity_times_mean_free_path_1e-16_ohm_m2": 7.76, "lowest_plasma_frequency_eV": 6.89, "highest_plasma_frequency_eV": 7.66, "resistivity_times_mean_free_path_along_best_axis_1e-16_ohm_m2": 6.9, "resistivity_times_mean_free_path_along_worst_axis_1e-16_ohm_m2": 8.35}, "structure": {"cell": {"a": 3.214, "b": 4.515, "c": 9.21}, "sites": [["Nb", "4e", 0, 0.25, 0.1206], ["Mo", "4e", 0, 0.25, 0.6296]], "relaxed_in": "r²SCAN", "starting_structure": "a calculated one from the Alexandria database"}, "ground_state": {"method": "r²SCAN", "program": "dft", "energy_above_hull_meV_per_atom": 9, "magnetic_order": "none"}, "notes_on_the_results": {"notes": ["The plasma frequency is 7.66 eV along a, 7.12 along b and 6.89 along c, with a root mean square of 7.23. On their own k-mesh, these sums have 0.55 states per eV and atom at the Fermi level.", "The resistivity times λ is 6.90 × 10⁻¹⁶ Ω m² along a, 8.20 along b and 8.35 along c, with a harmonic mean of 7.76.", "The remaining notes are on the crystal's structure and ground state.", "The crystal lies 9 meV per atom above another structure of this formula, one from OQMD in space group Pm-3m."]}, "run_times": {"this_property": ["r²SCAN single point with band energies, 5 runs (4 atoms, 648 k-points): from 15 s (bands at 188 k-points) to 20 s (bands at 320 k-points) on 4 vCPUs (Intel Xeon), summing to 84 s.", "r²SCAN single point with band energies, 3 runs (4 atoms, 648 k-points): from 6 s to 7 s (both of those: bands at 1,653 k-points) on 16 vCPUs (AMD EPYC), summing to 20 s.", "BoltzTraP2, band interpolation and Boltzmann transport, 3 runs (4 atoms, 5 bands): from 19 s (188 irreducible k-points) to 28 s (1,178 irreducible k-points) on 4 vCPUs (AMD EPYC), summing to 68 s.", "BoltzTraP2, band interpolation and Boltzmann transport (4 atoms, 5 bands, 3,306 irreducible k-points): 32 s on 32 vCPUs (AMD EPYC).", "Together these used 33 vCPU-minutes."]}}